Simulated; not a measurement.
{"formula": "MgTi2O4", "space_group": "I4_1/a", "property": "altermagnetism and spin splitting", "method": {"name": "r²SCAN+U (U = 1.4 eV on Ti)", "program": "dft", "known_error": "Its classing of a given order agreed with a second analysis for all 137 antiferromagnets in our tests, so it is as sure as the calculated order and structure."}, "notes": ["The remaining notes are on the crystal's structure and ground state.", "r²SCAN+U can choose the wrong magnetic order, or give one to a crystal that really has none.", "A U can give moments to a compound with one d electron that really has none, as it does the metal SrVO₃, and VO₂, whose ions really pair.", "With a U, an order of the d orbitals can distort a crystal far more than it really does."], "structure": {"origin_choice": 2, "cell": {"a": 6.038, "c": 8.625}, "sites": [["Mg", "4a", 0, 0.25, 0.125], ["Ti", "8d", 0, 0, 0.5], ["O", "16f", 0.0116, 0.0211, 0.7442]], "relaxed_in": "r²SCAN+U (U = 1.4 eV on Ti)", "starting_structure": "a calculated one from the Materials Project"}, "values": {"is_altermagnet": false, "largest_spin_moment_within_a_sphere_μB": 0.66, "best_other_order_less_best_altermagnet_meV_per_magnetic_atom": -2.3}, "ground_state": {"method": "r²SCAN+U", "program": "dft", "energy_above_hull_meV_per_atom": 0, "magnetic_order": "antiferromagnetic"}, "notes_on_the_results": {"notes": ["In the calculated order, spins are opposed in 2/3 of the Ti–Ti pairs at 3.03 Å. The real crystal's pattern can be another.", "It isn't an altermagnet, since a translation takes one spin's atoms to the other's, which makes the two spins' bands the same at every k-point. Of the orders that were searched, the best altermagnet lies 2.3 meV per Ti higher. That compares the best order of each sort on the structure and k-points of the search's rougher runs, and so leaves out what each gains by relaxing.", "The remaining notes are on the crystal's structure and ground state.", "The crystal's relaxation began in space group Fd-3m with 14 atoms in the primitive cell, and didn't keep that symmetry."]}}